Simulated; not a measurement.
{"material": "amorphous Er₁O₀.₉₁N₀.₃₉ on monolayer MoSe₂", "family": "amorphous insulators on monolayer channels", "design": {"channel": "MoSe2", "host": "Er", "guest": null, "share": 0.3, "nitrogen": 0.3}, "what": "one periodic stack of amorphous Er₁O₀.₉₁N₀.₃₉ and monolayer MoSe₂, with two interfaces", "formula": "Er51Mo12H8N21O49Se24", "method": "A stack is periodic, with one perfect trigonal prismatic sheet of 12 formula units between the two faces of a film of the insulator. The film was melted and quenched alone by the learned potential PET-MAD, with every mass set to 25 u, and four hydrogens on each face, which extra anions balance (two H₂O in an oxide). Restraints kept it within 21 Å, the anions apart, and each hydrogen on an anion near its face. That potential, with D3's dispersion, laid the sheet on the film and set the stack's height. Then r²SCAN+rVV10 relaxed its atoms for up to about eight steps at Γ, and r²SCAN at one other k-point lined up the sheet and the film's middle by the potentials at their atoms. The insulator's edges are medians over 6 cells of the glass alone, which PET-MAD quenched and r²SCAN relaxed. They are from PBE0 with 1/ε∞ of exact exchange, in one snapshot of PET-MAD's zero-point and 300 K vibrations. The sheet is cut from the 2H crystal, as r²SCAN+rVV10 relaxes that. Its edges are the free sheet's in HSE06, each moved as spin–orbit coupling moves r²SCAN's. The code is our DFT code, but for the crystal, the spin–orbit shifts and the glass's ε∞, which are VASP's.", "check_against_measurements": {"summary": "This method failed its check, against 20 barriers for holes by photoemission on MoS₂ and WS₂ of one or more layers. A change of insulator was 1.31 eV off (root mean square), where 0.5 was allowed and predicting no change gives 1.28. The values were 1.0 eV off, and the worst, one each of TiO₂ and ZnO, 2.5 eV. Three changes of channel on silica were 0.95 eV off, against 0.57. Six conduction edges by internal photoemission were from 0.4 eV too low to 1.4 eV too high. These figures are from before hydrogen was tethered to the anions in the melt. The channel's gap, which the barrier for electrons subtracts, is unchecked, as are the density, the permittivity and the bonds.", "properties": {}}, "known_limit": "Where our DFT code holds a lanthanide's 4f shell in the core, it uses pslibrary's PAW files with an added f projector. That projector was set by agreement with VASP, so a repeat in VASP isn't wholly independent.", "caveats": ["The barriers rest on the dipoles of the film's faces, which the potential and the assumed amount of hydrogen set, and the standard errors leave that out. The potential feels no long-range field, and nothing keeps a film unpolarised. So a stack's barriers are for the film's middle, between faces whose own can differ by 2 eV. An insulator that is grown on a sheet may meet it quite differently, and its screening of the sheet's gap isn't included.", "A stack has a gap if r²SCAN gives it over 0.3 eV at its one k-point. The others are averaged in, and the mean is unsound if they are the majority.", "The learned potential treated Er as Y. DFT has Er with its 4f shell in the core, so the edges leave out any 4f levels.", "By our own rule, a cell is partly crystallised if its cations' strongest Bragg peak is over half a perfect crystal's. Glassy ones have 0.15 to 0.4 of it, and some lie between.", "The hybrid's gaps of these glasses can miss those of real films by about 2 eV either way. Silica's is 9.9 eV against a measured 8.9 (Afanas'ev and Stesmans, 2000).", "The quick quench leaves defects in some films, such as molecules of water, or silicon with under four anions."], "this_stack": {"electron_barrier_ev": null, "hole_barrier_ev": null, "r2scan_gap_at_one_k_point_ev": 0.084}, "mean_of_all_stacks": {"electron_barrier_ev": null, "hole_barrier_ev": null, "percent_with_a_gap": 25.0}, "partly_crystallised": false, "strongest_bragg_peak_of_the_cations": 0.415, "closest_pair_across_without_hydrogen": {"atoms": "Se–O", "angstrom": 2.99}, "hydrogens_on_no_anion": 0, "oxygens_with_two_or_more_hydrogens": 0, "quench_ps": 15.3, "structure_from_learned_potential": {"lattice_angstrom": [[11.46, 0.0, 0.0], [-5.73, 9.924, 0.0], [0.0, 0.0, 24.924]], "sites_fractional": [["Mo", 0.1618, 0.6425, 0.0643], ["Se", 0.8284, 0.31, 0.998], ["Se", 0.8289, 0.3109, 0.1312], ["Mo", 0.33, 0.978, 0.0648], ["Se", 0.9934, 0.6412, 0.999], ["Se", 0.993, 0.6414, 0.1301], ["Mo", 0.1626, 0.1452, 0.0671], ["Se", 0.8254, 0.805, 0.0004], ["Se", 0.8281, 0.8074, 0.1299], ["Mo", 0.3284, 0.4781, 0.066], ["Se", 0.9974, 0.1446, 0.9999], ["Se", 0.9927, 0.1433, 0.1325], ["Mo", 0.4964, 0.809, 0.0631], ["Se", 0.1624, 0.4759, 0.998], ["Se", 0.1612, 0.4789, 0.1318], ["Mo", 0.4961, 0.311, 0.0668], ["Se", 0.1623, 0.9794, 0.9995], ["Se", 0.1638, 0.9764, 0.1317], ["Mo", 0.6582, 0.6395, 0.0657], ["Se", 0.3288, 0.3112, 0.0012], ["Se", 0.3297, 0.3128, 0.1338], ["Mo", 0.8284, 0.9762, 0.065], ["Se", 0.4938, 0.6406, 0.9976], ["Se", 0.495, 0.6454, 0.132], ["Mo", 0.6626, 0.1434, 0.0646], ["Se", 0.3274, 0.8105, 0.998], ["Se", 0.3324, 0.8107, 0.1289], ["Mo", 0.8256, 0.475, 0.0649], ["Se", 0.4962, 0.1452, 0.9989], ["Se", 0.4962, 0.1424, 0.132], ["Mo", 0.9958, 0.8095, 0.0652], ["Se", 0.6589, 0.4747, 0.9989], ["Se", 0.6626, 0.4771, 0.1328], ["Mo", 0.9955, 0.3111, 0.0653], ["Se", 0.6638, 0.9774, 0.9971], ["Se", 0.6602, 0.9742, 0.13], ["O", 0.8651, 0.1269, 0.3287], ["O", 0.0375, 0.7743, 0.881], ["O", 0.691, 0.4452, 0.8656], ["Er", 0.526, 0.017, 0.8283], ["Er", 0.4702, 0.6947, 0.8368], ["Er", 0.9816, 0.4271, 0.5078], ["Er", 0.7859, 0.7161, 0.2855], ["O", 0.8512, 0.3877, 0.2967], ["Er", 0.6608, 0.4115, 0.4628], ["Er", 0.39, 0.4279, 0.7025], ["O", 0.7555, 0.905, 0.568], ["O", 0.261, 0.8804, 0.323], ["Er", 0.1626, 0.365, 0.8287], ["Er", 0.1573, 0.4262, 0.4044], ["O", 0.2761, 0.6413, 0.7897], ["Er", 0.586, 0.2628, 0.5986], ["O", 0.1594, 0.3817, 0.7434], ["N", 0.1456, 0.7164, 0.5542], ["N", 0.5953, 0.2162, 0.7723], ["Er", 0.4083, 0.8752, 0.3771], ["Er", 0.7982, 0.3436, 0.8357], ["N", 0.209, 0.4858, 0.4946], ["Er", 0.9221, 0.9187, 0.6222], ["Er", 0.9143, 0.507, 0.3721], ["O", 0.8523, 0.748, 0.6802], ["O", 0.8879, 0.551, 0.4715], ["O", 0.1822, 0.7705, 0.2322], ["Er", 0.1011, 0.8336, 0.3844], ["O", 0.707, 0.1579, 0.6213], ["N", 0.5812, 0.0663, 0.3487], ["Er", 0.7021, 0.0719, 0.5368], ["Er", 0.2287, 0.6482, 0.2904], ["O", 0.0749, 0.0275, 0.5612], ["Er", 0.2092, 0.9816, 0.2679], ["N", 0.6504, 0.2141, 0.494], ["N", 0.4726, 0.8981, 0.5465], ["Er", 0.3695, 0.3985, 0.2736], ["O", 0.3803, 0.4773, 0.8525], ["Er", 0.0061, 0.7703, 0.5064], ["Er", 0.6581, 0.5808, 0.6013], ["Er", 0.9373, 0.2546, 0.6317], ["Er", 0.5493, 0.7934, 0.6059], ["O", 0.68, 0.7475, 0.8315], ["O", 0.1648, 0.4265, 0.274], ["Er", 0.0425, 0.5003, 0.7441], ["Er", 0.6607, 0.7918, 0.48], ["Er", 0.1193, 0.0048, 0.8423], ["O", 0.5892, 0.5768, 0.4434], ["O", 0.3736, 0.2095, 0.2944], ["O", 0.3203, 0.2625, 0.7665], ["O", 0.5648, 0.6453, 0.6682], ["O", 0.4776, 0.7532, 0.4313], ["Er", 0.3128, 0.8817, 0.6048], ["O", 0.4065, 0.8252, 0.8743], ["Er", 0.4161, 0.4607, 0.4961], ["Er", 0.6611, 0.9539, 0.2959], ["N", 0.1478, 0.6113, 0.3725], ["Er", 0.4838, 0.3664, 0.8304], ["N", 0.9757, 0.8979, 0.4468], ["N", 0.2501, 0.9085, 0.7898], ["O", 0.3327, 0.4156, 0.3625], ["O", 0.9453, 0.3526, 0.4228], ["O", 0.7627, 0.8823, 0.2406], ["Er", 0.6165, 0.2512, 0.3076], ["Er", 0.9919, 0.0892, 0.4944], ["Er", 0.2491, 0.1703, 0.6119], ["O", 0.9306, 0.9359, 0.8946], ["Er", 0.3458, 0.7925, 0.724], ["O", 0.8605, 0.3165, 0.7115], ["Er", 0.2389, 0.5244, 0.5942], ["N", 0.2023, 0.3364, 0.6363], ["N", 0.2782, 0.8915, 0.4446], ["O", 0.3761, 0.0942, 0.5731], ["Er", 0.6706, 0.0995, 0.7101], ["Er", 0.7071, 0.424, 0.7222], ["O", 0.9275, 0.2185, 0.5437], ["Er", 0.1997, 0.7355, 0.8466], ["Er", 0.5239, 0.6338, 0.3638], ["O", 0.8859, 0.0632, 0.679], ["O", 0.9212, 0.8577, 0.7881], ["O", 0.0177, 0.4549, 0.5987], ["O", 0.4476, 0.757, 0.3124], ["O", 0.691, 0.3482, 0.3839], ["Er", 0.9407, 0.2821, 0.2681], ["Er", 0.7024, 0.741, 0.7373], ["N", 0.1486, 0.0236, 0.6812], ["N", 0.328, 0.1665, 0.8822], ["N", 0.781, 0.0157, 0.4555], ["Er", 0.9773, 0.616, 0.6207], ["O", 0.7261, 0.8213, 0.3466], ["N", 0.5706, 0.5466, 0.2898], ["O", 0.869, 0.7183, 0.5734], ["Er", 0.4187, 0.082, 0.4892], ["Er", 0.8222, 0.6607, 0.8414], ["Er", 0.2775, 0.2035, 0.3828], ["Er", 0.7462, 0.1703, 0.4112], ["N", 0.5818, 0.9002, 0.7671], ["Er", 0.0444, 0.8123, 0.7303], ["Er", 0.3111, 0.7337, 0.4904], ["O", 0.3539, 0.7135, 0.6437], ["O", 0.736, 0.1254, 0.8546], ["O", 0.592, 0.52, 0.7599], ["Er", 0.3724, 0.1188, 0.7262], ["N", 0.0384, 0.1402, 0.8149], ["N", 0.4637, 0.2985, 0.6638], ["O", 0.9924, 0.8463, 0.2415], ["N", 0.5034, 0.6315, 0.5509], ["O", 0.1144, 0.0131, 0.34], ["O", 0.1013, 0.1993, 0.4186], ["O", 0.407, 0.2575, 0.4531], ["O", 0.7036, 0.1409, 0.2435], ["O", 0.9106, 0.6851, 0.3451], ["Er", 0.0823, 0.1616, 0.7264], ["O", 0.4489, 0.9945, 0.6814], ["O", 0.7527, 0.4618, 0.6342], ["Er", 0.9201, 0.9933, 0.3784], ["O", 0.0227, 0.4434, 0.8357], ["O", 0.565, 0.4118, 0.5437], ["Er", 0.8235, 0.9927, 0.8346], ["N", 0.1211, 0.69, 0.6897], ["N", 0.8876, 0.5633, 0.7768], ["H", 0.0162, 0.7815, 0.2279], ["H", 0.1565, 0.7385, 0.196], ["H", 0.6837, 0.1331, 0.2056], ["H", 0.8154, 0.9144, 0.2089], ["H", 0.3073, 0.2154, 0.9119], ["H", 0.9379, 0.9688, 0.9306], ["H", 0.0259, 0.7815, 0.9191], ["H", 0.3704, 0.1216, 0.904]]}, "structure_after_r2scan": {"lattice_angstrom": [[11.46, 0.0, 0.0], [-5.73, 9.924, 0.0], [0.0, 0.0, 24.924]], "sites_fractional": [["Mo", 0.2228, 0.6482, 0.0638], ["Se", 0.8892, 0.3153, 0.9965], ["Se", 0.8896, 0.3163, 0.1299], ["Mo", 0.3894, 0.982, 0.0643], ["Se", 0.0559, 0.6484, 0.9971], ["Se", 0.0524, 0.645, 0.1296], ["Mo", 0.2225, 0.1492, 0.0647], ["Se", 0.8875, 0.8118, 0.9986], ["Se", 0.8871, 0.8142, 0.1301], ["Mo", 0.3889, 0.4828, 0.0644], ["Se", 0.058, 0.1507, 0.9977], ["Se", 0.0543, 0.1486, 0.131], ["Mo", 0.5558, 0.8138, 0.0627], ["Se", 0.223, 0.4823, 0.997], ["Se", 0.2223, 0.4827, 0.1309], ["Mo", 0.5563, 0.3153, 0.0648], ["Se", 0.2218, 0.9817, 0.9981], ["Se", 0.2229, 0.9831, 0.1312], ["Mo", 0.7201, 0.6459, 0.0643], ["Se", 0.3903, 0.3166, 0.9987], ["Se", 0.3891, 0.3165, 0.1318], ["Mo", 0.8892, 0.9817, 0.0633], ["Se", 0.5548, 0.6463, 0.9965], ["Se", 0.5553, 0.6491, 0.1311], ["Mo", 0.7224, 0.1486, 0.0632], ["Se", 0.3887, 0.8155, 0.9973], ["Se", 0.3918, 0.8149, 0.1297], ["Mo", 0.8869, 0.4807, 0.0633], ["Se", 0.5549, 0.1489, 0.9971], ["Se", 0.5563, 0.1478, 0.131], ["Mo", 0.0553, 0.8147, 0.0647], ["Se", 0.7204, 0.4803, 0.9971], ["Se", 0.7225, 0.4815, 0.1314], ["Mo", 0.0562, 0.3164, 0.0639], ["Se", 0.7224, 0.982, 0.9961], ["Se", 0.7213, 0.9798, 0.1284], ["O", 0.861, 0.1234, 0.3378], ["O", 0.9903, 0.7567, 0.8755], ["O", 0.6455, 0.4267, 0.8627], ["Er", 0.499, 0.0064, 0.8235], ["Er", 0.4319, 0.6896, 0.8278], ["Er", 0.9687, 0.421, 0.5104], ["Er", 0.7818, 0.7123, 0.294], ["O", 0.8309, 0.3779, 0.3047], ["Er", 0.651, 0.4126, 0.4675], ["Er", 0.3862, 0.4227, 0.6948], ["O", 0.7288, 0.899, 0.5709], ["O", 0.2566, 0.8751, 0.3283], ["Er", 0.1219, 0.3533, 0.8191], ["Er", 0.1503, 0.4297, 0.4098], ["O", 0.2302, 0.6352, 0.786], ["Er", 0.5739, 0.2712, 0.5964], ["O", 0.0996, 0.3681, 0.736], ["N", 0.1329, 0.7238, 0.5525], ["N", 0.5591, 0.1977, 0.7702], ["Er", 0.4153, 0.887, 0.3794], ["Er", 0.756, 0.3291, 0.8308], ["N", 0.194, 0.483, 0.4974], ["Er", 0.9031, 0.9266, 0.6205], ["Er", 0.9065, 0.5077, 0.379], ["O", 0.8242, 0.755, 0.6773], ["O", 0.8764, 0.5467, 0.4733], ["O", 0.2155, 0.7987, 0.2347], ["Er", 0.1028, 0.8351, 0.389], ["O", 0.6798, 0.1535, 0.6206], ["N", 0.5842, 0.0758, 0.3472], ["Er", 0.6862, 0.0708, 0.5386], ["Er", 0.2285, 0.658, 0.2978], ["O", 0.0572, 0.043, 0.5635], ["Er", 0.2108, 0.9843, 0.2763], ["N", 0.6413, 0.2178, 0.497], ["N", 0.4604, 0.8972, 0.5452], ["Er", 0.3647, 0.4017, 0.2859], ["O", 0.3413, 0.4738, 0.843], ["Er", 0.9843, 0.7588, 0.5066], ["Er", 0.6563, 0.5932, 0.6029], ["Er", 0.8998, 0.2562, 0.6356], ["Er", 0.5262, 0.7869, 0.6083], ["O", 0.6428, 0.7413, 0.8279], ["O", 0.1636, 0.4357, 0.2806], ["Er", 0.0005, 0.4925, 0.7442], ["Er", 0.6318, 0.7903, 0.4864], ["Er", 0.0755, 0.9914, 0.8368], ["O", 0.5806, 0.5864, 0.449], ["O", 0.3663, 0.2124, 0.3029], ["O", 0.296, 0.2667, 0.7586], ["O", 0.5433, 0.638, 0.6662], ["O", 0.4651, 0.7557, 0.4335], ["Er", 0.3056, 0.8883, 0.6007], ["O", 0.3693, 0.8171, 0.868], ["Er", 0.4084, 0.4621, 0.4998], ["Er", 0.6703, 0.9564, 0.3002], ["N", 0.1357, 0.6097, 0.3772], ["Er", 0.4441, 0.3639, 0.8253], ["N", 0.9873, 0.9097, 0.4509], ["N", 0.2114, 0.9085, 0.7869], ["O", 0.3281, 0.4193, 0.3704], ["O", 0.9379, 0.3511, 0.4256], ["O", 0.7412, 0.8514, 0.2435], ["Er", 0.6047, 0.2674, 0.3187], ["Er", 0.981, 0.101, 0.4969], ["Er", 0.2339, 0.1629, 0.6108], ["O", 0.9001, 0.9446, 0.8938], ["Er", 0.3015, 0.7792, 0.7186], ["O", 0.8152, 0.3098, 0.7086], ["Er", 0.226, 0.5164, 0.594], ["N", 0.2168, 0.3426, 0.6343], ["N", 0.2845, 0.8997, 0.4439], ["O", 0.3654, 0.0976, 0.5716], ["Er", 0.6263, 0.0893, 0.7076], ["Er", 0.6756, 0.4064, 0.718], ["O", 0.9071, 0.2188, 0.5467], ["Er", 0.1671, 0.7403, 0.8406], ["Er", 0.5208, 0.64, 0.3702], ["O", 0.8806, 0.0746, 0.6725], ["O", 0.8831, 0.8393, 0.7857], ["O", 0.0094, 0.4564, 0.6002], ["O", 0.4444, 0.7576, 0.3186], ["O", 0.684, 0.3511, 0.3914], ["Er", 0.9395, 0.2864, 0.282], ["Er", 0.6731, 0.733, 0.7357], ["N", 0.1272, 0.0206, 0.6789], ["N", 0.2801, 0.1639, 0.8757], ["N", 0.7727, 0.0148, 0.4577], ["Er", 0.9674, 0.6161, 0.6181], ["O", 0.7241, 0.8218, 0.3508], ["N", 0.5697, 0.5408, 0.3004], ["O", 0.8586, 0.7237, 0.573], ["Er", 0.4141, 0.0859, 0.4899], ["Er", 0.777, 0.6353, 0.8336], ["Er", 0.265, 0.2032, 0.3898], ["Er", 0.7442, 0.1705, 0.4126], ["N", 0.5454, 0.8883, 0.7624], ["Er", 0.0168, 0.819, 0.7251], ["Er", 0.2971, 0.7352, 0.4906], ["O", 0.3268, 0.7099, 0.6407], ["O", 0.7025, 0.1087, 0.8494], ["O", 0.5745, 0.5171, 0.7592], ["Er", 0.3435, 0.1106, 0.7264], ["N", 0.0064, 0.1276, 0.8063], ["N", 0.4591, 0.2911, 0.6651], ["O", 0.9959, 0.8459, 0.2493], ["N", 0.4836, 0.6332, 0.5519], ["O", 0.1129, 0.0127, 0.346], ["O", 0.0919, 0.202, 0.4222], ["O", 0.4016, 0.2606, 0.4564], ["O", 0.7667, 0.1248, 0.2384], ["O", 0.9067, 0.6864, 0.3528], ["Er", 0.0686, 0.1674, 0.72], ["O", 0.4118, 0.9833, 0.6805], ["O", 0.7415, 0.4679, 0.6325], ["Er", 0.9152, 0.9884, 0.3855], ["O", 0.9757, 0.414, 0.8311], ["O", 0.5579, 0.4226, 0.5458], ["Er", 0.7907, 0.98, 0.8282], ["N", 0.0845, 0.6849, 0.6912], ["N", 0.8422, 0.5356, 0.777], ["H", 0.0152, 0.7837, 0.2305], ["H", 0.2075, 0.7766, 0.1972], ["H", 0.7289, 0.1267, 0.2041], ["H", 0.8068, 0.9078, 0.2173], ["H", 0.2583, 0.2111, 0.9055], ["H", 0.926, 0.013, 0.921], ["H", 0.9764, 0.7722, 0.9125], ["H", 0.3298, 0.1241, 0.8959]]}, "definitions": "The barrier for holes is the channel's valence edge less the insulator's, and that for electrons is the insulator's conduction edge less the channel's. By our own rule, the glass's valence edge passes over one filled level for every 20 anions, which in oxides usually puts it 0.2 to 0.7 eV under the highest, and with nitrogen can put it further. Its conduction edge passes over up to as many empty levels that are spread over fewer than ten atoms.", "notes_on_the_results": {"why_null": "Most of this design's stacks have no gap, so charge can cross their interfaces and pin the line-up. The mean barriers are left null, as are those of each stack with no gap."}, "run_times": ["r²SCAN and HSE06 on the channel in our DFT code, 2 runs (3 to 12 atoms): 10 to 58 s each on 16 vCPUs (AMD EPYC).", "melt, quench and vibrations of the glass with PET-MAD, 6 runs (99 atoms): 1,935 to 2,659 s each on 4 vCPUs (AMD EPYC).", "r²SCAN relaxation of the glass in our DFT code, 6 runs (99 atoms): 198 to 2,080 s each on 16 vCPUs (AMD EPYC, Intel Xeon).", "levels of the glass in our DFT code, once with HSE06 and twice with dielectric-dependent PBE0, 6 runs (99 atoms): 238 to 650 s each on 16 vCPUs (AMD EPYC, Intel Xeon).", "melt and quench of the film with PET-MAD, 16 runs (129 atoms): 1,368 to 2,570 s each on 4 vCPUs (AMD EPYC, Intel Xeon).", "relaxation of the sheet on the film with PET-MAD and D3, 16 runs (165 atoms): 214 to 756 s each on 4 vCPUs (AMD EPYC).", "r²SCAN+rVV10 relaxation of the stack in our DFT code, 16 runs (165 atoms): 118 to 369 s each on 16 vCPUs (AMD EPYC, Intel Xeon)."]}